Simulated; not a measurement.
{"formula": "BaCaGa4O8", "space_group": "Imm2", "property": "point defect", "of": {"defect": "La on Ba's site"}, "method": {"name": "HSE06 supercell at one k-point, with the atoms held where r²SCAN left them after a search in PBEsol, and corrected for its size", "program": "VASP 6.6.1, with our DFT code for the band gap and the permittivities, and pydefect 0.10.1 for the correction"}, "notes": ["Charges from +1 to −1 were calculated, in a supercell of 56 atoms whose images lie 9.7 Å apart. There, at one mean-value k-point, away from Γ, VASP relaxed eleven defect structures with PBEsol, and then, with r²SCAN, the best at each charge that the defect held. A relaxation stops, often at its first step in the second functional, once it is predicted to gain under 4 meV more in the first or 8 meV in the second, and that gain is counted. One that runs out of steps may have up to 50 meV left. The size correction (after Kumagai and Oba) uses a static permittivity of 10.9 to 11.9 by axis.", "Only the nearest neighbours are listed, so longer bonds may be left out.", "The remaining notes are on the crystal's structure and ground state.", "The gap in r²SCAN is typically 20 to 30% too narrow, by our tests."], "caution": "Some of these results are doubtful; see the notes after them.", "values": {"host_band_gap_eV": 4.93, "stable_charges": null, "transition_levels": [{"charges": "+1/0", "above_valence_band_eV": null, "below_conduction_band_eV": null}]}, "structure": {"cell": {"a": 8.235, "b": 9.185, "c": 5.159}, "sites": [["Ba", "2a", 0, 0, 0], ["Ca", "2b", 0, 0.5, 0.4207], ["Ga", "8e", 0.2084, 0.3325, 0.9495], ["O", "4c", 0.1925, 0, 0.5633], ["O", "4d", 0, 0.3262, 0.0786], ["O", "8e", 0.2047, 0.3345, 0.5918]], "relaxed_in": "r²SCAN", "starting_structure": "a measured one from the Crystallography Open Database"}, "ground_state": {"method": "r²SCAN", "program": "our DFT code", "energy_above_hull_meV_per_atom": 0, "magnetic_order": "none"}, "notes_on_the_results": {"notes": ["VASP then ran HSE06 on two of the defect's structures and on the perfect cell, with the atoms held. Those are the states that were stable in r²SCAN or might become so, with any other spin that lay lowest in PBEsol but that neither of the two could hold, and the hybrid hasn't tested any other charge. The valence-band top is the perfect cell's highest level, moved by r²SCAN's step from its k-point to the true top, and the gap of 4.9 eV is HSE06's by our DFT code.", "The study in r²SCAN has these doubts. At a charge of 0 the electron settles on La, whose empty 4f levels r²SCAN puts too low, so that charge's energy and levels aren't settled. The hybrid ran only on its structures, so a level beside a charge of 0 isn't settled here either.", "As the Fermi level rises through the gap, the defect's charge seems to go from +1 to 0. (+1/0) isn't settled: at a charge of 0, the study in r²SCAN, with self-interaction taken out, traps its electron, and the hybrid binds it less than that study does, and by under 0.6 eV if at all, on a structure from that study. It isn't known whether the defect can turn negative.", "Counting from the valence-band top, the study from r²SCAN's energies, in the same gap, has (+1/0) at 4.17 eV. That study's energy at a charge of 0 isn't plain r²SCAN's, whose self-interaction tends to spread a carrier. The trapped electron's energy is taken from its orbital, as calculated in the same structure without that carrier. Not all of that study's levels are settled.", "At a charge of +1, it has 10 O at 2.56 to 3.30 Å, where Ba had 10 O at 2.75 to 3.31 Å.", "With self-interaction taken out, the study in r²SCAN traps an electron 0.76 eV from the conduction-band bottom, at a charge of 0. Methods can differ by half an eV or more on such a carrier, even on one structure.", "Where La has a partly filled d or f shell, its levels are less sure, since its structures and spins come from semilocal functionals, and a hybrid too can misplace such a shell. At a charge of −1 the extra electrons spread widely from each of the search's usual starting structures that settled in PBEsol, whose conduction band lies too low. So four distorted starting structures were relaxed again at a k-point where that band lies 0.85 eV higher. The lowest structure that kept those electrons localised was relaxed in r²SCAN at the usual k-point, and kept them there too.", "These further numbers aren't settled. A state at a charge of 0 isn't counted, since a carrier is bound less than in r²SCAN with its self-interaction taken out. If it is counted, then by HSE06's own states, at +1 and 0, (+1/0) lies 0.77 eV inside the conduction band.", "No starting structure put a second electron into the first one's distortion, so a state with two may lie lower than any here, which would deepen its level or add one.", "HSE06 often makes so wide a gap too narrow, by a few tenths of an eV or, in the widest, by over 2 eV, so levels may lie further from one edge or both than is given, and one just inside the true gap may be missed."], "on_the_method": {"known_error": "Twenty donors' levels were 0.13 eV from measured ones on average, but the eight deeper than 0.1 eV were 0.3 off and the worst 1.2."}}, "run_times": {"this_property": ["Our DFT code, r²SCAN single point (14 atoms, 45 k-points): 12 s on 4 vCPUs (Intel Xeon).", "Our DFT code, HSE06 single point with band energies (14 atoms, 32 k-points, bands at 1 k-point): 92 s on 16 vCPUs (Intel Xeon).", "Our DFT code, r²SCAN single point with band energies (14 atoms, 144 k-points, bands at 4 k-points): 12 s on 4 vCPUs (AMD EPYC).", "Our DFT code, r²SCAN DFPT Γ-point phonons, permittivity and Born charges with their ground state (14 atoms, 45 k-points, further k-points of its own for the field's response): 32 s on 16 vCPUs (AMD EPYC).", "pydefect, finite-size charge corrections, 15 runs: 2 to 4 s each on 4 vCPUs (AMD EPYC), summing to 40 s.", "Its runs, timed or not, include those on the perfect crystal, and the semilocal search for the defect's structures."]}}